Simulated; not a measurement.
{"formula": "KAg2FeV2O8", "space_group": "P-3", "property": "band gap", "method": {"name": "HSE06, without phonons or spin–orbit coupling", "program": "dft", "known_error": "In our tests on 44 magnetic insulators of 3d metals, HSE06 missed the measured gap, mostly an edge of absorption, by 0.7 eV on average, and was usually too wide."}, "notes": ["Whether the gap is direct is judged in the zone of the magnetic cell, which is twice as large as the crystal's primitive cell and folds its bands.", "Excitations within a partly filled d shell can absorb light far below this gap.", "The remaining notes are on the crystal's structure and ground state.", "r²SCAN+U can choose the wrong magnetic order, or give one to a crystal that really has none."], "values": {"band_gap_eV": 3.16, "gap_type": "indirect", "least_direct_gap_eV": 3.21, "sizes_of_the_largest_moments_within_atomic_spheres_μB": {"Fe": 4.08}}, "measured": ["Measured: ordered moment 3 μB (for Fe, 1.5 K, neutron powder diffraction)."], "structure": {"cell": {"a": 5.471, "c": 7.291}, "sites": [["K", "1a", 0, 0, 0], ["Ag", "2d", "1/3", "2/3", 0.2806], ["Fe", "1b", 0, 0, 0.5], ["V", "2d", "1/3", "2/3", 0.7365], ["O", "2d", "1/3", "2/3", 0.9629], ["O", "6g", 0.0824, 0.3308, 0.6614]], "relaxed_in": "r²SCAN+U (U = 2.5 eV on Fe and 1 eV on V)", "starting_structure": "a calculated one from the Materials Project"}, "ground_state": {"method": "r²SCAN+U", "program": "dft", "energy_above_hull_meV_per_atom": 0, "band_gap_eV": 2.11, "magnetic_order": "antiferromagnetic"}, "run_times": {"this_property": ["HSE06 single point with band energies (28 atoms, 24 k-points, bands at 6 k-points, spin-polarised): 2.6 min on 16 vCPUs (AMD EPYC)."]}}